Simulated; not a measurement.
{"formula": "Fe2Pd6Sb", "space_group": "Fmmm", "property": "Bader charges", "method": {"name": "r²SCAN, with Bader's analysis of the density", "program": "our DFT code", "known_error": "In our tests on over 100 crystals, our DFT code's and VASP's mean charges of an element differed by 0.01 e in the median, and by about 0.3 e at most, in perchlorates, where our DFT code's match a calculation with all the electrons."}, "notes": ["A Bader charge is not an oxidation state: in a salt it's usually smaller, and in an alloy it also counts how the atoms share the space.", "Our own script averages the atoms' charges, and gives any maximum of the density on a bond between two like atoms of a non-metal or metalloid to those atoms.", "Electrons between the atoms, as in an electride, count as an atom's unless the density has a maximum there.", "The values leave out spin–orbit coupling.", "The remaining notes are on the crystal's structure and ground state.", "r²SCAN puts the magnetic metals Cr, Fe and Co too low in energy beside many of their compounds, so one that has been made can seem unstable, most of all where that element is among its competing phases.", "r²SCAN can give a metal moments that are too large, or that the real one lacks, and can choose the wrong order."], "caution": "The crystal's structure or ground state is in some doubt; see the notes after the results.", "structure": {"cell": {"a": 4.493, "b": 8.994, "c": 13.531}, "sites": [["Fe", "8i", 0, 0, 0.331], ["Pd", "8h", 0, 0.3422, 0], ["Pd", "16m", 0, 0.1554, 0.1717], ["Sb", "4a", 0, 0, 0]], "relaxed_in": "r²SCAN", "starting_structure": "a calculated one from the Alexandria database"}, "values": {"mean_charges_e": {"Fe": 0.81, "Pd": -0.37, "Sb": 0.58}, "mean_basin_volumes_Å3": {"Fe": 10.8, "Pd": 16.4, "Sb": 16.5}}, "ground_state": {"method": "r²SCAN", "program": "our DFT code", "energy_above_hull_meV_per_atom": 47, "magnetic_order": "antiferromagnetic"}, "notes_on_the_results": {"notes": ["The remaining notes are on the crystal's structure and ground state.", "The crystal's relaxation moved far from the starting structure."]}, "run_times": {"this_property": ["Our DFT code, r²SCAN single point with Bader charges (18 atoms, 324 k-points, spin-polarised): 46 s on 16 vCPUs (AMD EPYC)."]}}